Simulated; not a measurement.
{"formula": "KNbO3", "space_group": "Amm2", "property": "spin–orbit splittings at the band edges", "method": {"name": "r²SCAN with spin–orbit coupling", "program": "dft", "known_error": "In our tests on 11 semiconductors with no atom heavier than tellurium, r²SCAN's split-off energies were typically 5% under the measured ones (in Carrier and Wei, arXiv:cond-mat/0403409), while its gaps are usually too narrow, and its spin splittings have had only one test against measurement (Sakano et al., arXiv:1205.3005)."}, "notes": ["The bands, and so the gap, were made self-consistent with spin–orbit coupling, with no atom moved.", "Coordinates of k are in the reciprocal axes of the conventional cell.", "The remaining notes are on the crystal's structure and ground state.", "The gap in r²SCAN is typically 20 to 30% too narrow, by our tests."], "structure": {"cell": {"a": 3.966, "b": 5.716, "c": 5.742}, "sites": [["K", "2a", 0, 0, 0], ["Nb", "2b", 0.5, 0, 0.4854], ["O", "2a", 0, 0, 0.5226], ["O", "4e", 0.5, 0.2463, 0.2703]], "relaxed_in": "r²SCAN", "starting_structure": "a measured one from the Crystallography Open Database"}, "values": {"r²SCAN_gap_without_the_coupling_eV": 2.5, "r²SCAN_gap_with_the_coupling_eV": 2.49, "valence_top_at": "zone-boundary point k = (0.5, 0, 1)", "conduction_bottom_at": "Γ", "valence_spin_splitting_meV": 0, "valence_spin_splitting_coefficient_α_eV_Å": "under 0.05", "conduction_spin_splitting_meV": 0, "conduction_spin_splitting_coefficient_α_eV_Å": "under 0.05"}, "ground_state": {"method": "r²SCAN", "program": "dft", "energy_above_hull_meV_per_atom": 0, "magnetic_order": "none"}, "notes_on_the_results": {"notes": ["Without the coupling, the valence edge at the zone-boundary point k = (0.5, 0, 1) has three levels within 161 meV. With it, the second pair of levels there lies 30 meV lower than the first, and the third 163 meV lower. The closest fit to one threefold level has a split-off energy of 19 meV. That doesn't count as a value, since unrelated levels can fit so small an energy by chance.", "Without the coupling, the conduction edge isn't a threefold level that lies clear of the other bands, so it gets no split-off energy.", "Spins at the valence edge: the band's two branches lie within 1 meV of each other. Near the zone-boundary point k = (0.5, 0, 1) they have no splitting that is linear in k, or one with a coefficient under 0.05 eV Å.", "Spins at the conduction edge: the band's two branches lie within 1 meV of each other. Near Γ they have no splitting that is linear in k, or one with a coefficient under 0.05 eV Å."]}, "run_times": {"this_property": ["r²SCAN+SOC single point with band energies (5 atoms, 128 k-points, with a search for the band edges over many further k-points): 8 s on 16 vCPUs (AMD EPYC)."]}}